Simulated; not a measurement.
{"what": "The least recoil energy that knocks TiF₄ off a surface, as in sputtering and in the ion step of plasma atomic layer etching", "surface": "bare TiN(100), then modified (N replaced by 3 F: 2 in the cell, or 2.8 per nm²)", "kick": "It's given to the group TiF₄, led by its Ti, with ligands that it shared with its neighbours, along the outward normal. All its atoms get the same velocity, whereas a real collision usually hits one. Of a recoil of the Ti alone, only 39% would be the motion of the group as a whole, so its threshold could be quite different.", "series": "Other records change the material, its ending, the modifier, its coverage, the kicked atoms or the angle.", "method": "Born–Oppenheimer molecular dynamics in plane-wave PAW DFT, with r²SCAN in VASP, a cutoff of 400 eV and no dipole correction. It has a shifted 2×2 mesh, Gaussian smearing of 0.2 eV, whose free energy it follows, and the PAW files F, N and Ti_pv.", "search": "The kicked atoms are given one common velocity, and the rest start still, at 0 K. Velocity Verlet moves them on VASP's forces, with no thermostat and a time step that keeps each move under about 0.1 Å. As bonds stretch, the electrons are solved again from spin-polarised starts, and a lower state is taken. A trial near the threshold then goes back to about where that state became the lower. The energy that it still gains is added to the outward motion of the kicked atoms and their ligands. A trial ends once the leading atom has turned back, or has come clear, with whatever it carries, by 2.5 Å more than the covalent radii's sum and at least 4 Å, or by 0.8 Å less once it's over the whole slab and pulled by under 0.2 eV/Å. One that does neither in 1.6 ps or 700 steps, or that nears the slab's next image, counts as not leaving. One that is clear counts as leaving if it has energy to spare. That is its kinetic energy along the normal, less the binding that remains and the numerical drift of the total energy, of which a hot molecule, or one with atoms that weren't kicked, is charged only its rise's share. The binding comes from the slab and the fragment calculated apart, each neutral and as it stands. Kicks are tried until one that takes it off and one that doesn't lie within 6%. That assumes that a stronger kick never does less, which can fail where the atom runs into others or can take them with it. Where that seemed likely, a weaker kick was tried too.", "limits": "This is one site and one direction, and counts only the first flight. What leaves is taken to be neutral, and the electrons stay in their lowest state that was found. Their total spin is free to change, which a real flight may be too quick for, and would then cost more. There are no vibrations, which would spread the threshold, and no spin–orbit coupling, which would lower it for a heavy open-shell atom. It isn't the ion energy at which sputtering begins, since an ion passes on only part of its energy, and that has to be turned outwards.", "check_against_measurements": "Three thresholds in r²SCAN were checked against electron-beam damage. A threshold's largest part is the energy to free an atom, which was checked by 24 elements' cohesive energies, without zero-point or spin–orbit terms. In r²SCAN those are a mean of 0.36 eV (6%) off, and the differences between elements 0.51 eV (25%), of which 94% have the right sign. The three thresholds meet the marks that were set beforehand, and those differences miss theirs, of 20%. Neither check has a surface of this sort, so it's unchecked.", "slab": "Ti₃₂F₆N₃₀, over 71 Å². The slab was cut from the bulk crystal, with 4 atomic layers. The lowest 2 are held at the bulk's places. The modified layer is the lowest, in r²SCAN+rVV10 in our DFT code, of those that learned potentials proposed after 9,205 trial structures. A plasma leaves a layer that is less ordered, and often thicker. Its lattice is r²SCAN+rVV10's, from our DFT code. Its free atoms were relaxed in r²SCAN in VASP, to a largest force of 0.03 eV/Å.", "threshold_in_r²SCAN": {"eV": 8.79, "between_eV": [8.726, 9.062], "found": "where the spare energy vanishes, by interpolation", "the_Ti_leaves_just_above_it_as": "TiF₄", "ratio_to_the_frozen_removal_energy": 1.07}, "the_kicked_atoms": {"about": "In r²SCAN, before the kick. Bonds are judged by distance, up to 1.25 times the covalent radii's sum, but none is counted between a compound's cations, and only one for an H on a non-metal. Bader's charges scatter by about 0.1 e between like atoms.", "kicked_mass_Da": 123.9, "depth_of_the_Ti_under_the_highest_atom_Å": 0.2, "bonds_to_the_rest_Å": {"Ti–N": [1.95], "F–Ti": [2.04, 2.07, 2.08, 2.14]}, "bonds_within_the_group_Å": {"Ti–F": [1.94, 1.97, 1.97, 2.0]}, "Bader_charges_e": {"the_kicked_Ti": 1.92, "the_whole_group": -1.04, "mean_of_the_atoms_that_hold_it": {"N": -1.82, "Ti": 1.8}}}, "frozen_removal_energy": {"about": "The energy to take the kicked atoms far away with every atom frozen, theirs and the slab's, as single points on the r²SCAN structure. The slab and the free atoms are each neutral, and each the lowest that a few starting spins led to. The other methods start from r²SCAN's electronic states, and only rVV10 has long-range dispersion. Nothing relaxes, so it's more than a desorption energy.", "eV": {"r²SCAN": 8.21, "r²SCAN+rVV10": 8.61, "PBEsol": 7.85, "RPBE": 6.15}, "the_methods": "agree that it costs energy", "spread_eV": 2.46, "spread_%_of_r²SCAN's": 29.9, "moments_in_r²SCAN_μB": {"free TiF₄": 0, "the slab that is left": 0.0}}, "trials_in_r²SCAN": [{"kick_eV": 7.603, "outcome": "TiF₄ comes clear, but would fall back", "after_fs": 243, "steps_calculated": 93, "highest_rise_of_the_group's_centre_Å": 2.78, "kinetic_energy_along_the_normal_eV": 0.02, "binding_that_remains_eV": 0.34, "spare_eV": -0.3, "gained_by_changes_of_spin_state_eV": 0.04, "drift_of_the_total_energy_%_of_the_kick": -0.6}, {"kick_eV": 8.045, "outcome": "TiF₄ comes clear, but would fall back", "after_fs": 235, "steps_calculated": 93, "highest_rise_of_the_group's_centre_Å": 2.87, "kinetic_energy_along_the_normal_eV": 0.1, "binding_that_remains_eV": 0.55, "spare_eV": -0.4, "gained_by_changes_of_spin_state_eV": 0.19, "drift_of_the_total_energy_%_of_the_kick": -1.5}, {"kick_eV": 8.726, "outcome": "TiF₄ comes clear, but would fall back", "after_fs": 209, "steps_calculated": 81, "highest_rise_of_the_group's_centre_Å": 3.34, "kinetic_energy_along_the_normal_eV": 0.34, "binding_that_remains_eV": 0.75, "spare_eV": -0.37, "gained_by_changes_of_spin_state_eV": 0.08, "drift_of_the_total_energy_%_of_the_kick": -1.0}, {"kick_eV": 9.062, "outcome": "TiF₄ leaves", "after_fs": 121, "steps_calculated": 49, "highest_rise_of_the_group's_centre_Å": 3.03, "kinetic_energy_along_the_normal_eV": 2.59, "binding_that_remains_eV": 0.9, "spare_eV": 1.7, "gained_by_changes_of_spin_state_eV": 0.04, "drift_of_the_total_energy_%_of_the_kick": -0.2}, {"kick_eV": 9.411, "outcome": "TiF₄ leaves", "after_fs": 135, "steps_calculated": 51, "highest_rise_of_the_group's_centre_Å": 3.26, "kinetic_energy_along_the_normal_eV": 2.03, "binding_that_remains_eV": 0.55, "spare_eV": 1.59, "gained_by_changes_of_spin_state_eV": 0.07, "drift_of_the_total_energy_%_of_the_kick": -1.6}, {"kick_eV": 10.15, "outcome": "TiF₄ leaves", "after_fs": 103, "steps_calculated": 40, "highest_rise_of_the_group's_centre_Å": 2.94, "kinetic_energy_along_the_normal_eV": 3.61, "binding_that_remains_eV": 0.88, "spare_eV": 2.79, "gained_by_changes_of_spin_state_eV": 0.07, "drift_of_the_total_energy_%_of_the_kick": -0.7}, {"kick_eV": 11.8, "outcome": "TiF₄ leaves", "after_fs": 92, "steps_calculated": 39, "highest_rise_of_the_group's_centre_Å": 3.04, "kinetic_energy_along_the_normal_eV": 5.35, "binding_that_remains_eV": 1.01, "spare_eV": 4.38, "gained_by_changes_of_spin_state_eV": 0.07, "drift_of_the_total_energy_%_of_the_kick": -0.3}], "the_slowest_flight_that_left": {"about": "In r²SCAN, after the kick of 9.062 eV. The rise, the kinetic energy and the pull are along the normal, for the centre of mass of the kicked atoms with any ligands that hung on them, less any that have broken away. Their moment is that within the PAW spheres, which hold only part of it.", "columns": ["fs", "rise_Å", "kinetic_energy_eV", "the_cell's_potential_energy_eV", "pull_back_eV_per_Å", "moment_μB"], "rows": [[15.37, 0.54, 6.63, 2.17, 5.43, 0.7], [32.11, 1.04, 4.84, 3.51, 2.44, 0.46], [51.76, 1.54, 3.81, 4.9, 1.74, 0.32], [74.22, 2.06, 3.11, 5.35, 0.87, 0.55], [96.67, 2.54, 2.76, 5.35, 0.54, 0.44], [120.72, 3.03, 2.59, 4.79, 0.19, 0.4]], "hardest_pull_eV_per_Å": 5.68, "at_a_rise_of_Å": 0.37, "as_TiF₄_comes_clear": {"angle_from_the_normal_deg": 0, "kinetic_energy_of_its_sideways_motion_eV": 0.0, "kinetic_energy_of_its_rotation_and_vibration_eV": 0.86, "kinetic_energy_of_the_slab_eV": 0.79, "largest_move_of_an_atom_of_the_slab_Å": 0.33}}, "tests_of_the_method": {"The frozen removal energy in r²SCAN on a shifted 4×4 mesh": {"eV": 8.21, "difference_eV": -0.01, "difference_%": -0.1}}, "structure": {"about": "In Å, with atoms counted from 0.", "cell": [[8.449, 0.0, 0.0], [0.0, 8.449, 0.0], [0.0, 0.0, 22.5]], "symbols": ["Ti", "Ti", "Ti", "Ti", "Ti", "Ti", "Ti", "Ti", "N", "N", "N", "N", "N", "N", "N", "N", "Ti", "Ti", "Ti", "Ti", "Ti", "Ti", "Ti", "Ti", "N", "N", "N", "N", "N", "N", "N", "N", "Ti", "Ti", "Ti", "Ti", "Ti", "Ti", "Ti", "Ti", "N", "N", "N", "N", "N", "N", "N", "N", "Ti", "Ti", "Ti", "Ti", "Ti", "Ti", "Ti", "Ti", "N", "N", "N", "N", "N", "N", "F", "F", "F", "F", "F", "F"], "positions": [[2.112, 4.224, 2.0], [4.224, 6.336, 2.0], [2.112, 0.0, 2.0], [4.224, 2.112, 2.0], [6.336, 4.224, 2.0], [0.0, 6.336, 2.0], [6.336, 0.0, 2.0], [0.0, 2.112, 2.0], [4.224, 4.224, 2.0], [6.336, 6.336, 2.0], [4.224, 0.0, 2.0], [6.336, 2.112, 2.0], [0.0, 4.224, 2.0], [2.112, 6.336, 2.0], [0.0, 0.0, 2.0], [2.112, 2.112, 2.0], [4.224, 4.224, 4.112], [6.336, 6.336, 4.112], [4.224, 0.0, 4.112], [6.336, 2.112, 4.112], [0.0, 4.224, 4.112], [2.112, 6.336, 4.112], [0.0, 0.0, 4.112], [2.112, 2.112, 4.112], [6.336, 4.224, 4.112], [0.0, 6.336, 4.112], [6.336, 0.0, 4.112], [0.0, 2.112, 4.112], [2.112, 4.224, 4.112], [4.224, 6.336, 4.112], [2.112, 0.0, 4.112], [4.224, 2.112, 4.112], [6.263, 4.216, 6.108], [-0.026, 6.338, 6.265], [6.311, 0.009, 6.363], [-0.016, 2.113, 6.303], [2.208, 4.218, 6.287], [4.242, 6.262, 6.299], [2.134, 0.006, 6.281], [4.238, 2.17, 6.115], [-0.009, 4.228, 6.274], [2.114, 6.332, 6.258], [0.005, -0.002, 6.274], [2.136, 2.111, 6.272], [4.241, 4.211, 6.211], [6.337, 6.312, 6.301], [4.208, 0.014, 6.305], [6.314, 2.133, 6.317], [0.105, 4.274, 8.265], [2.122, 6.298, 8.266], [0.038, -0.035, 8.406], [1.955, 2.143, 8.289], [6.34, -0.003, 10.335], [6.3, 6.464, 8.429], [4.126, -0.13, 8.428], [6.504, 2.021, 8.423], [2.129, 0.007, 8.423], [0.005, 6.284, 8.411], [6.304, 0.03, 8.384], [0.007, 2.145, 8.466], [2.007, 4.199, 8.367], [4.208, 6.428, 8.342], [4.222, 2.087, 8.365], [6.295, -1.964, 10.505], [4.374, 0.095, 10.468], [6.29, 1.988, 10.455], [-2.091, 4.196, 8.404], [8.268, -0.004, 10.536]], "held_atoms": [0, 1, 2, 3, 4, 5, 6, 7, 8, 9, 10, 11, 12, 13, 14, 15, 16, 17, 18, 19, 20, 21, 22, 23, 24, 25, 26, 27, 28, 29, 30, 31], "kicked_atoms": [52, 67, 63, 64, 65], "direction_of_the_kick": [0, 0, 1], "moves_of_over_0.2_Å_by_the_end_of_the_trial_at_9.062_eV": {"Ti 52": [-0.02, 0.04, 3.21], "N 58": [0.02, -0.03, 0.25], "N 61": [0.07, 0.04, 0.2], "F 62": [0.04, 0.0, 0.32], "F 63": [0.06, 0.21, 2.64], "F 64": [0.09, 0.01, 3.17], "F 65": [0.1, -0.36, 2.18], "F 67": [-0.2, 0.05, 3.66]}}, "run_times": ["r²SCAN relaxation in VASP (68 atoms): 1,136 s on 32 vCPUs (Intel Xeon).", "single point in VASP (r²SCAN), 11 runs (63 to 68 atoms): 193 to 1,026 s each on 32 vCPUs (AMD EPYC, Intel Xeon).", "single points of a free atom or molecule in VASP, in several spin states (r²SCAN), 8 runs (5 atoms): 134 to 532 s each on 16 vCPUs (AMD EPYC, Intel Xeon).", "a leg of a r²SCAN trajectory in VASP, 18 runs (68 atoms): 1,484 to 9,177 s each on 32 vCPUs (AMD EPYC, Intel Xeon).", "single points in VASP (r²SCAN, r²SCAN+rVV10, PBEsol, RPBE), 2 runs (63 to 68 atoms): 248 to 360 s each on 32 vCPUs (AMD EPYC).", "single points of a free atom or molecule in VASP, in several spin states (r²SCAN, r²SCAN+rVV10, PBEsol, RPBE) (5 atoms): 295 s on 16 vCPUs (AMD EPYC).", "r²SCAN single point in VASP, with Bader's charges by critic2 (68 atoms): 226 s on 32 vCPUs (AMD EPYC)."]}